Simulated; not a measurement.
{"title": "A matched pair for the selective deposition of HfO₂: Hf(NO₃)₄, with AcOH as the inhibitor, on Ru(0001) and on HfO₂", "precursor": "Hf(NO₃)₄ [tetrakis(nitrato)hafnium]", "inhibitor": "AcOH [acetic acid]", "co-reactant": "H₂O [water]", "series": ["Selective deposition: each precursor, after AcOH [acetic acid], on two surfaces. The first is bare Ru(0001), and the second is amorphous HfO₂ with 6.7 OH per nm²", "Selective deposition: Hf(NO₃)₄ [tetrakis(nitrato)hafnium], after each inhibitor, on two surfaces. The first is bare Ru(0001), and the second is amorphous HfO₂ with 6.7 OH per nm²"], "method": "Plane-wave PAW DFT, on periodic slabs. Learned potentials quenched any glass and proposed the poses and paths, and r²SCAN+rVV10 refined the lowest, so it gives the structures, bond lengths and charges. The other functionals' energies are single points on those structures, with hybrids only where the slab has a gap. A lower pose or path may exist, and only a few sorts of first reaction were searched. On a layer those were up to three sorts at what is left of the surface, and one attack on the inhibitor.", "known_errors": "Such calculations failed our test of whether they predict a measured selectivity. A kinetic rule, which we fixed beforehand, turned their energies into a call of growth on one surface, on the other, or with no selectivity. It was right for 22 of 50 published cases (44%), where always saying “no selectivity” is right for 25. Of the 25 selective cases it got 6 and had 3 backwards, and it called 9 of the other 25 selective. Where all the functionals agreed it was right for 19 of 38. On 24 further cases it got 11, as does that same guess. This tests the slabs, the energies and that rule together, and says nothing of any one energy's accuracy. The simpler comparisons of rates that are given here weren't tested themselves, and neither they nor the methods' agreement should be read as a forecast of whether or where a film grows. Each surface is one small, ideal patch, which is taken to stay as it is. A rate is that of the most reactive site that was found, however scarce, so a face with few such sites can seem as reactive as one with many. Steps, grain boundaries, dirt, later reactions, the precursor's decomposition in the gas and the growth of nuclei are left out, so a ratio of first steps' rates isn't a film's selectivity. This method's transition states missed our check against measurements: r²SCAN+rVV10 put 18 of 19, mostly of small molecules on silicon and metals, lower against the gas than experiments do, and was off by 0.38 eV on average (76% of their mean size, or 3.7 decades in a rate at 250 °C), and rev-vdW-DF2 by 0.30 eV (59%). A second check judged r²SCAN+rVV10's mean errors by pass marks that we fixed beforehand. Its measurements are mostly of small molecules, and its desorptions mostly of weakly bound ones, near 200 K. The 55 free-energy barriers to desorption from metals were 22% off, mostly too high, which passes, but is no better than guessing one value for all (rev-vdW-DF2 was 30% off, mostly too low, and misses). Without Au and Ag r²SCAN+rVV10's error is 32%, which would miss. The 31 on bare oxides and graphite were 18% off, which passes (rev-vdW-DF2 was 29% off, and misses). The 20 prefactors of desorption were 1.5 decades off, mostly too high, which only just passes, but is no better than guessing one value for all. The 16 free-energy barriers to a first reaction on metals were 26% off, mostly too low, which misses (rev-vdW-DF2 was 26% off, mostly too low, and misses). The 14 free-energy barriers to a layer's decomposition on metals were 51% off, mostly too high, which misses, and is no better than guessing one value for all (rev-vdW-DF2 was 50% off, and misses). The worst was four times too high, in a perfect layer that left its fragments no free site, and 3 more layers gave no value. The 10 chances that a precursor reacts at a collision were 4.2 decades off, too high in 8, which misses, and is no better than guessing one value for all (rev-vdW-DF2 was 4.0 decades off, too high in 8, and misses). About half of those references are our estimates from the dose that saturates a face, whereas the calculation is for its best site. The 12 chances that H₂ or CH₄ reacts at a collision with a metal were 1.6 decades off, too high in 12, which passes (rev-vdW-DF2 was 1.0 decades off, too high in 10, and passes). The 43 full layers' densities were 27% off, which misses. On metals the outcome was right for 42 of 43 molecules that react on heating, and 18 of 27 that leave whole, which misses. Another 5 of its slowest cases hadn't ended. No rate was checked for a precursor of Mo, Ru or Hf, on a native oxide, or for any precursor on a layer.", "definitions": "Energies are electronic ones, in eV, with no zero-point term. A binding energy, a top and a reaction energy count from the surface and the molecule apart, and are negative where they lie lower. A reaction's top is its highest saddle, or what stands in for one, and its products may lie higher still. Its barrier is that top above the whole molecule's bound state, as it's given. No barrier was searched between that state and the gas or a path's start, so the desorption barrier is taken as the binding's size. A reaction's values are those of the site where its path was followed, and its product may lie lower at another. A table of the fastest reaction's rates takes each method's own fastest at each temperature. But on a layer each reaction's way in from the gas was followed too, and gives the top where it's the harder step. A layer's loss counts from the intact layer, with any co-reactant apart. It's that of one of the better-held molecules, so a weaker one may go sooner, and the last ones later. A method that has no value for it is given r²SCAN+rVV10's in the fates. Those and the uptakes are a freshly dosed layer's, before any co-reactant. A star marks what is bound to the surface, and ·H a molecule or ligand that has taken up a hydrogen.", "rates": {"about": "Rates are by transition-state theory, from each named method's energies on r²SCAN+rVV10's structures, with a value for each temperature. The spread is the range of the methods' logarithms. rev-vdW-DF2 and optB88-vdW are close kin, so their agreement shows little. Gases are ideal, with their translation, rigid rotation, symmetry number and spin. Calculated vibrations are r²SCAN+rVV10's harmonic ones, of the whole molecule and of the surface's light atoms that it engages. A small imaginary one counts as real, and any under 50 cm⁻¹ is raised to that. Estimated vibrations come from a rule of ours, which turns a gas's rigid motions into soft vibrations and is fitted to calculated ones, so their prefactors are only typical ones. On 919 calculated states, most of them outside that fit, it misses the free energy's thermal part by 12% on average (about 13-fold in a rate at 280 °C), and by far more with bulky ligands, so it's shifted to match a like calculated state where there is one. For a bulky precursor that is bonded or reacting on an insulator's layer, that shift instead comes from fits of ours to how tightly its structure is held, made on about 4,000 calculated states. With each face left out in turn, they miss those states' thermal part by 5% on average (about threefold in a rate at 250 °C). They're less sure in the most crowded states, and at a top that is no saddle. On a conductor's layer the same fits are used, and are less sure, since they were made on insulators. They're corrected there by half of their mean miss on the clean face, for that precursor or else for others. Every site is taken to cover 0.2 nm², to match the calculated one, to ignore its neighbours and to trap each molecule that strikes it while it's empty. Desorption follows from that by detailed balance. “At once” marks a constant over kT/h, about 10¹³ s⁻¹, where this theory fails and no spread is given. A reaction's rate is how fast an unreacted site is converted for good, if that were its only reaction. A product can fall back until its by-product leaves, or until a further step uses it up, which is assumed to take a second. Only the time that a site spends unreacted is counted, so a rate can exceed that step's. A reaction with no barrier, whose product lies below the bound molecule, is taken straight from the gas, with no wait as that molecule, so its rate is an upper limit. A layer's group that leaves as a molecule counts as lost only once it's in the gas. An H atom that splits off an arriving molecule on a metal is assumed not to return. The rate includes the wait for a molecule, so it can't exceed the collisions, and methods that all reach that limit may still differ on the barrier. Tunnelling, other conformers and a weakly bound molecule's free gliding are left out, so the spread isn't the whole error. These are single steps on an ideal face, and not rates of growth.", "celsius": [150, 250, 350], "pressures_Pa": {"precursor": 10, "inhibitor": 100, "co-reactant": 100}}, "surfaces": {"Ru(0001)": {"is": "bare Ru(0001)", "work_function_eV": {"r²SCAN+rVV10": 5.15}}, "HfO₂": {"is": "amorphous HfO₂ with 6.7 OH per nm²", "note": "This is one patch of 1.2 nm² of one glass, whose sites differ from each other and from other patches'.", "slab's_band_edges_from_the_vacuum_eV": {"r²SCAN+rVV10": {"highest_filled": -5.69, "lowest_empty": -1.4}, "HSE06-D3(BJ)": {"highest_filled": -6.39, "lowest_empty": -1.07}}}}, "precursor_on_the_clean_surfaces": {"Ru(0001)": {"whole_molecule": "No adsorbed state in which it stays whole is given.", "fastest_reaction_by_r²SCAN+rVV10_at_250_C": {"equation": "Hf(NO₃)₄ → HfN₄O₁₁* + O*, in which further bonds part too", "doubts": ["Some of these results are doubtful; see the notes after them."], "sort": "scission of its N–O bond", "bader_charge_of_the_gas's_atoms_at_its_end_e": -2.64, "reaction_energy_eV": {"r²SCAN+rVV10": -7.15, "rev-vdW-DF2": -6.37, "optB88-vdW": -6.58, "spread": "0.78 eV (11%)"}, "vibrations": "calculated", "notes_on_the_results": {"doubts": ["No barrier was found on the path to its product, so its rate is an upper limit.", "Bonds other than its own changed too, and the energies include that."]}}, "notes_on_the_results": {"doubts": ["No bound state of the whole molecule was found, as the poses that DFT relaxed reacted."]}}, "HfO₂": {"cell": "1.19 nm², 105 atoms before the gas, 1×1 k-points and 540 eV", "doubts": ["Some of these results are doubtful; see the notes after them."], "whole_molecule": {"held_by": "1 bond between its Hf and the face's O, 1 bond between its O and the face's Hf and 3 hydrogen bonds between its O and the face's H", "shortest_distances_Å": {"its Hf to the face's O": 2.08, "its O to the face's Hf": 2.61, "its O to the face's H": 1.91}, "its_most_stretched_bond": "Hf–O, by 6%", "bader_charge_of_the_bound_molecule_e": -0.21, "binding_energy_eV": {"r²SCAN+rVV10": -2.53, "rev-vdW-DF2": -2.03, "optB88-vdW": -2.38, "HSE06-D3(BJ)": -2.46, "ωB97M-V": -2.56, "spread": "0.53 eV (21%)"}, "vibrations": "calculated", "desorption": {"log10_prefactor_per_second_at_250_C": 20.7, "log10_rate_constant_per_second": {"r²SCAN+rVV10": [-8.3, -2.8, 1.0], "rev-vdW-DF2": [-2.4, 2.0, 5.0], "optB88-vdW": [-6.6, 2.2], "HSE06-D3(BJ)": [-7.5, -2.1, 1.5], "ωB97M-V": [-8.7, -3.1, 0.7]}}}, "fastest_reaction_by_r²SCAN+rVV10_at_250_C": {"equation": "O–H* + Hf(NO₃)₄ → O–Hf(NO₃)₃* + HNO₃", "sort": "exchange of its NO₃ with the face's O–H", "lengths_at_its_top_Å": {"O–H, parting": 0.97, "H–O, forming": 1.98, "Hf–O, forming": 2.17}, "reaction_energy_with_the_by_product_in_the_gas_eV": {"r²SCAN+rVV10": -1.39, "rev-vdW-DF2": -1.08, "optB88-vdW": -1.32, "HSE06-D3(BJ)": -1.43, "ωB97M-V": -1.44, "spread": "0.36 eV (26%)"}, "desorption_barrier_of_the_by_product_eV": {"r²SCAN+rVV10": 0.4, "rev-vdW-DF2": 0.23, "optB88-vdW": 0.39, "HSE06-D3(BJ)": 0.26, "ωB97M-V": 0.46, "spread": "0.23 eV (58%)"}, "vibrations": "calculated", "log10_prefactor_per_second_at_250_C": 13.1}, "other_reactions": [{"equation": "Hf(NO₃)₄ → Hf(NO₃)₃* + NO₃* (one of its paths)", "doubts": ["Some of these results are doubtful; see the notes after them."], "r²SCAN+rVV10": {"reaction_energy_eV": -2.81}, "notes_on_the_results": {"doubts": ["At 250 °C its product mostly falls back.", "Its saddle is that of one stage of the reaction, and wasn't joined to the reactants and the product, so a higher one may lie on the way."]}}, {"equation": "Hf(NO₃)₄ → Hf(NO₃)₃* + NO₃* (one of its paths)", "notes_on_the_results": {"doubts": ["No path was found."]}}], "notes_on_the_results": {"doubts": ["The lowest pose, at -2.86 eV in r²SCAN+rVV10, has one of the molecule's own bonds open. It isn't taken as the bound molecule, as a reaction's path opens such a bond on its way. That can be easy, and a molecule that settles in that pose is held more firmly, and may face higher barriers, than is given.", "No result was reached for scission of its Hf–NO₃ bond, which might be fast."]}}}, "inhibitor_on_the_clean_surfaces": {"Ru(0001)": {"whole_molecule": {"held_by": "1 bond between its O and the face's Ru", "shortest_distances_Å": {"its O to the face's Ru": 2.15}, "its_most_stretched_bond": "O–H, by 4%", "bader_charge_of_the_bound_molecule_e": -0.04, "binding_energy_eV": {"r²SCAN+rVV10": -1.11, "rev-vdW-DF2": -0.92, "optB88-vdW": -0.95, "spread": "0.19 eV (17%)"}, "vibrations": "calculated", "desorption": {"log10_prefactor_per_second_at_250_C": 16.7, "log10_rate_constant_per_second": {"r²SCAN+rVV10": [6.6, 8.2], "rev-vdW-DF2": [6.4, 8.4, 9.7], "optB88-vdW": [6.1, 8.1, 9.5]}}}, "fastest_reaction_by_r²SCAN+rVV10_at_250_C": {"equation": "AcOH → OAc* + H*, by O–H scission", "doubts": ["Some of these results are doubtful; see the notes after them."], "sort": "scission of its O–H bond", "lengths_at_its_top_Å": {"O–H, parting": 1.25}, "bader_charge_of_the_gas's_atoms_at_its_end_e": -0.89, "reaction_energy_eV": {"r²SCAN+rVV10": -2.26, "rev-vdW-DF2": -1.93, "optB88-vdW": -1.94, "spread": "0.33 eV (15%)"}, "vibrations": "calculated and estimated", "log10_prefactor_per_second_at_250_C": 12.8, "notes_on_the_results": {"doubts": ["Its reaction energy is that of a lower form of the product, to which no way was calculated."]}}, "other_reactions": [{"equation": "AcOH → C₂H₃O₂* + H*, by C–H scission", "doubts": ["Some of these results are doubtful; see the notes after them."], "r²SCAN+rVV10": {"reaction_energy_eV": -1.68}, "notes_on_the_results": {"doubts": ["Its reaction energy is that of a lower form of the product, to which no way was calculated."]}}]}, "HfO₂": {"cell": "1.19 nm², 105 atoms before the gas, 1×1 k-points and 540 eV", "whole_molecule": {"held_by": "1 bond between its O and the face's Hf and 1 hydrogen bond between its H and the face's O", "shortest_distances_Å": {"its O to the face's Hf": 2.34, "its H to the face's O": 1.51}, "its_most_stretched_bond": "O–H, by 7%", "bader_charge_of_the_bound_molecule_e": -0.03, "binding_energy_eV": {"r²SCAN+rVV10": -1.33, "rev-vdW-DF2": -1.14, "optB88-vdW": -1.29, "HSE06-D3(BJ)": -1.31, "ωB97M-V": -1.31, "spread": "0.19 eV (14%)"}, "vibrations": "calculated", "desorption": {"log10_prefactor_per_second_at_250_C": 17.5, "log10_rate_constant_per_second": {"r²SCAN+rVV10": [2.5, 7.3], "rev-vdW-DF2": [4.8, 7.2, 8.9], "optB88-vdW": [3.0, 5.8, 7.7], "HSE06-D3(BJ)": [2.8, 5.6, 7.5], "ωB97M-V": [2.7, 5.6, 7.5]}}}, "fastest_reaction_by_r²SCAN+rVV10_at_250_C": {"equation": "OH* + AcOH → OAc* + H₂O", "sort": "condensation of its O–H with the face's O–H group", "lengths_at_its_top_Å": {"O–H, parting": 1.2, "H–O, forming": 1.23, "Hf–O, forming": 2.49}, "reaction_energy_with_the_by_product_in_the_gas_eV": {"r²SCAN+rVV10": -0.66, "rev-vdW-DF2": -0.55, "optB88-vdW": -0.63, "HSE06-D3(BJ)": -0.63, "ωB97M-V": -0.67, "spread": "0.12 eV (18%)"}, "desorption_barrier_of_the_by_product_eV": {"r²SCAN+rVV10": 0.53, "rev-vdW-DF2": 0.41, "optB88-vdW": 0.46, "HSE06-D3(BJ)": 0.51, "ωB97M-V": 0.46, "spread": "0.12 eV (23%)"}, "vibrations": "calculated and estimated", "log10_prefactor_per_second_at_250_C": 13.1}, "other_reactions": [{"equation": "AcOH → OAc* + H*, by O–H scission", "r²SCAN+rVV10": {"reaction_energy_eV": -1.57}, "notes_on_the_results": {"doubts": ["No barrier was found.", "At 250 °C its product mostly falls back."]}}]}}, "inhibitor_layers": {"Ru(0001)": {"form": "a layer of C₂H₃O₂ from AcOH, held by O–Ru bonds (AcOH → C₂H₃O₂* + ½ H₂)", "molecules_in_the_cell": 12, "molecules_per_nm2": 7.6, "height_Å": 4.6, "bonds_to_the_face": {"O–Ru": {"for_each_molecule": 2.0, "mean_Å": 2.08}}, "share_of_the_face_hidden_from_above": 0.99, "widest_opening_from_above_Å": 0.4, "widest_opening_with_one_missing_Å": 2.1, "energy_of_adding_the_first_eV": {"r²SCAN+rVV10": -1.55, "rev-vdW-DF2": -1.35, "optB88-vdW": -1.44, "spread": "0.20 eV (13%)"}, "loss_by_heat": {"equation": "C₂H₃O₂* → C₂H₃O* + O*", "doubts": ["An acid's layer on a metal may also decompose by C–H scission, which wasn't searched, and so may go far sooner than this.", "Some of these results are doubtful; see the notes after them."], "reaction_energy_eV": {"r²SCAN+rVV10": 2.07, "rev-vdW-DF2": 2.01, "optB88-vdW": 2.04, "spread": "0.06 eV (3%)"}, "vibrations": "calculated and estimated", "log10_rate_of_crossing_its_top_per_molecule_per_second": {"r²SCAN+rVV10": [-19.1, -12.9, -8.7], "rev-vdW-DF2": [-18.3, -12.3, -8.2], "optB88-vdW": [-19.3, -13.0, -8.8], "spread": [1.0, 0.7, 0.6]}, "notes_on_the_results": {"doubts": ["By r²SCAN+rVV10 at 250 °C its product mostly falls back, so its rate of crossing is an upper limit on its decomposing by this path.", "In C₂H₃O₂* → C₂H₃O* + O* nothing was followed to the gas. Its products lie where the path ended, which may be far above their lowest places. So the molecule may decompose nearly as fast as it crosses that top."]}}, "loss_by_H₂O": {"equation": "C₂H₃O₂* + H₂O → AcOH + OH*", "doubts": ["Some of these results are doubtful; see the notes after them."], "note": "In r²SCAN+rVV10 its top is crossed far faster than this, and the rate is set by the escape of what leaves.", "reaction_energy_with_the_by_product_adsorbed_eV": {"r²SCAN+rVV10": 0.48, "rev-vdW-DF2": 0.65, "optB88-vdW": 0.63, "spread": "0.17 eV (35%)"}, "reaction_energy_with_the_by_product_in_the_gas_eV": {"r²SCAN+rVV10": 1.57, "rev-vdW-DF2": 1.38, "optB88-vdW": 1.5, "spread": "0.19 eV (12%)"}, "vibrations": "calculated", "log10_rate_per_molecule_per_second": {"r²SCAN+rVV10": [-10.6, -7.1, -4.7], "rev-vdW-DF2": [-8.4, -5.7, -4.3], "optB88-vdW": [-9.8, -6.5, -4.5], "spread": [2.2, 1.4, 0.4]}, "notes_on_the_results": {"doubts": ["This is of H₂O's binding. The face has rearranged under the bound molecule, in that 1 of its Ru–O bonds parted. The binding includes that, and no barrier to it was searched for."]}}}, "HfO₂": {"height_Å": 2.2, "bonds_to_the_face": {"C–Hf": {"for_each_molecule": 0.2, "mean_Å": 2.74}, "O–Hf": {"for_each_molecule": 2.4, "mean_Å": 2.26}}, "share_of_the_face_hidden_from_above": 0.95, "widest_opening_with_one_missing_Å": 1.4, "energy_of_adding_the_first_eV": {"r²SCAN+rVV10": -0.66, "rev-vdW-DF2": -0.55, "optB88-vdW": -0.63, "HSE06-D3(BJ)": -0.63, "ωB97M-V": -0.67, "spread": "0.12 eV (18%)"}, "loss_by_H₂O": {"equation": "C₂H₃O₂* + H₂O → AcOH + OH*", "doubts": ["Where a top has no imaginary vibration, its softest one is taken as the reaction's.", "Some of these results are doubtful; see the notes after them."], "reaction_energy_with_the_by_product_in_the_gas_eV": {"r²SCAN+rVV10": 0.88, "rev-vdW-DF2": 0.72, "optB88-vdW": 0.86, "ωB97M-V": 0.97}, "vibrations": "calculated", "log10_rate_per_molecule_per_second": {"r²SCAN+rVV10": [-5.6, -3.2], "rev-vdW-DF2": [-6.4, -3.8], "optB88-vdW": [-5.7, -4.3, -3.3], "HSE06-D3(BJ)": [-6.5, -5.0, -3.9], "ωB97M-V": [-6.0, -4.5, -3.5]}, "notes_on_the_results": {"doubts": ["Another proposed path, which might be lower, came to nothing in DFT.", "Its top has no imaginary vibration among the atoms that were moved, so it's very flat, or needs more of the face to move.", "The layer is crowded, in that its weakest molecule gains 0.8 eV less than a lone one in r²SCAN+rVV10. Any one molecule's loss can relieve that, so a fast loss may only thin the layer."]}}, "notes_on_the_results": {"doubts": ["At 200 °C, with the inhibitor at 100 Pa and what it gives off at 0.1 Pa, this layer's free energy is about 0.3 eV a cell above that of a layer of 7 molecules, by r²SCAN+rVV10 and a lone molecule's thermal terms. So it would fill only with more of the inhibitor, or less of that gas."]}}}, "precursor_on_a_full_layer": {"Ru(0001)": {"doubts": ["Some of these results are doubtful; see the notes after them."], "whole_molecule": {"held_by": "the charge that it has traded with the surface, with no bond or hydrogen bond, going by distances", "shortest_distances_Å": {"its O to an inhibitor's H": 2.4}, "height_of_its_Hf_above_the_undisturbed_layer's_highest_heavy_atom_Å": 4.1, "bader_charge_of_the_bound_molecule_e": -0.44, "binding_energy_eV": {"r²SCAN+rVV10": -0.84, "rev-vdW-DF2": -0.84, "optB88-vdW": -1.07, "spread": "0.23 eV (27%)"}, "vibrations": "estimated", "desorption": {"log10_prefactor_per_second_at_250_C": 17.7, "log10_rate_constant_per_second": {"r²SCAN+rVV10": [8.9, 10.6, 11.7], "rev-vdW-DF2": [8.9, 10.6, 11.7], "optB88-vdW": [6.2, 8.4, 9.9], "spread": [2.7, 2.2, 1.8]}}}, "fastest_reaction_by_r²SCAN+rVV10_at_250_C": {"equation": "Hf(NO₃)₄ → HfN₄O₁₂*, with its ring open, where the product has changes beyond this equation (1 O parted from the Hf)", "doubts": ["Some of these results are doubtful; see the notes after them."], "sort": "scission of its N–O bond", "lengths_at_its_top_Å": {"N–O, parting": 1.67}, "vibrations": "estimated", "log10_prefactor_per_second_at_250_C": 9.9, "notes_on_the_results": {"doubts": ["Its product has a HfC₂H₃N₄O₁₃ with no bond to the face or the layer. Whether that would stay wasn't calculated.", "The search moved inhibitors by up to 2.3 Å across the face, and the energies include that. No barrier to those moves was calculated, so the layer may block more than this shows.", "Other bonds changed too, or an inhibitor was pushed up, and the energies include that."]}}, "other_reactions": [{"equation": "[C₂H₃O₂]* + Hf(NO₃)₄ → NO₃* + [C₂H₃O₂]Hf(NO₃)₃*, where the inhibitor's group is in square brackets", "doubts": ["Some of these results are doubtful; see the notes after them."], "notes_on_the_results": {"doubts": ["At 250 °C its product mostly falls back.", "Its saddle wasn't followed down to the reactants and the products.", "Its product is a neutral HfC₂H₃N₃O₁₁ with no bond to the face or the layer, which could desorb. That wasn't calculated, so its rate isn't that of anything's staying, and leaves out any escape before that product falls back."]}}], "notes_on_the_results": {"doubts": ["The bound precursor is partly or wholly an ion, with no bond to the face or the layer. Such ions repel, so this binding holds only for about one to a cell, and doesn't show that they would fill the sites. No hybrid checked that transfer of charge, which semilocal functionals tend to overstate."]}}}, "precursor_on_a_layer_with_one_molecule_missing": {"Ru(0001)": {"doubts": ["Some of these results are doubtful; see the notes after them."], "not_searched": ["The products of an attack at the O that anchors the inhibitor, with a ligand going to the face's Ru didn't keep their bonds as DFT relaxed them."], "whole_molecule": {"held_by": "the charge that it has traded with the surface, with no bond or hydrogen bond, going by distances", "shortest_distances_Å": {"its O to an inhibitor's H": 2.43}, "height_of_its_Hf_above_the_undisturbed_layer's_highest_heavy_atom_Å": 3.9, "bader_charge_of_the_bound_molecule_e": -0.43, "binding_energy_eV": {"r²SCAN+rVV10": -0.81, "rev-vdW-DF2": -0.8, "optB88-vdW": -1.02, "spread": "0.22 eV (27%)"}, "vibrations": "estimated", "desorption": {"log10_prefactor_per_second_at_250_C": 17.7, "log10_rate_constant_per_second": {"r²SCAN+rVV10": [9.3, 10.9, 12.0], "rev-vdW-DF2": [9.5, 11.1, 12.1], "optB88-vdW": [6.9, 9.0, 10.3], "spread": [2.6, 2.1, 1.8]}}}, "notes_on_the_results": {"doubts": ["The bound precursor is partly or wholly an ion, with no bond to the face or the layer. Such ions repel, so this binding holds only for about one to a cell, and doesn't show that they would fill the sites. No hybrid checked that transfer of charge, which semilocal functionals tend to overstate."]}}, "HfO₂": {"cell": "1.19 nm², with 140 atoms in the slab and its layer, 1×1 k-points and a cutoff of 540 eV", "doubts": ["Some of these results are doubtful; see the notes after them."], "whole_molecule": {"held_by": "bonding of its Hf to an inhibitor's O", "shortest_distances_Å": {"its Hf to an inhibitor's O": 2.12}, "height_of_its_Hf_above_the_undisturbed_layer's_highest_heavy_atom_Å": 1.8, "bader_charge_of_the_bound_molecule_e": -0.15, "binding_energy_eV": {"r²SCAN+rVV10": -1.64, "rev-vdW-DF2": -1.36, "optB88-vdW": -1.63, "HSE06-D3(BJ)": -1.52, "ωB97M-V": -1.7, "spread": "0.34 eV (21%)"}, "vibrations": "estimated", "desorption": {"log10_prefactor_per_second_at_250_C": 19.0, "log10_rate_constant_per_second": {"r²SCAN+rVV10": [1.0, 4.5, 6.8], "rev-vdW-DF2": [4.3, 7.2, 9.1], "optB88-vdW": [1.1, 4.6, 6.9], "HSE06-D3(BJ)": [2.4, 5.6, 7.7], "ωB97M-V": [0.3, 3.9, 6.3], "spread": [4.0, 3.3, 2.8]}}}, "other_reactions": [{"equation": "Hf(NO₃)₄ → Hf(NO₃)₃* + NO₃*", "doubts": ["Some of these results are doubtful; see the notes after them."], "notes_on_the_results": {"doubts": ["At 250 °C its product mostly falls back.", "Its saddle wasn't followed down to the reactants and the products.", "Other bonds changed too, or an inhibitor was pushed up, and the energies include that."]}}], "notes_on_the_results": {"doubts": ["Other bonds changed too, or an inhibitor was pushed up, and the energies include that."]}}}, "comparison": {"about": "These are calculated steps on ideal slabs, and no forecast of whether or where a film grows, even where the methods agree. A rule that we built on such steps called 22 of 50 published cases of selective deposition rightly (44%), where always saying “no selectivity” gets 25. What follows comes from the same states as the rates above. The precursor's uptake is how often an empty site gains it for at least a second. Where the bound molecule stays that long, every collision is assumed to count, less any that a calculated saddle before that state turns back. Otherwise it's the collisions times the chance of its likeliest reaction that leaves its central atom there. It has a range where a product can fall back or carry that atom off, or where the whole molecule, if it ignored its neighbours, would fill most sites but leaves within a second, as the further step that uses that state up takes a second or no time. Where r²SCAN+rVV10 has a by-product leave within that second, its calculated exit is the further step, and gives no range. By our own criterion the inhibitor stays where a lone molecule takes the layer's form within 100 s at 100 Pa, and then can't return to the gas within a second. A form that loses an H to a metal, or an acidic one to a bare metallic nitride's N or a metal's adsorbed O (whose hop to the metal is assumed), stays instead unless it's over 0.2 eV uphill in free energy, with that H adsorbed or gone as H₂ at 0.1 Pa, and always where we lack the H's energy. The layer is then taken to be complete, unless heat removes one of its molecules, or takes one over the top of a scission on a metal (other than a β hydrogen's), within a second, which may only thin it, and the precursor then has no rate. Nor has it where a form that wouldn't last crosses such a top, or loses one of two fragments other than H, sooner than it returns to the gas. Otherwise, where no form stays the surface is taken to be clean, though a few molecules may still break there, and where only another form does, whose layer wasn't calculated, the precursor has no rate. A layer is full by our own cut-off on what a further molecule gains, and a missing molecule's site is as it was before the inhibitor came. Further bonds, cross-links and reactions of a molecule's leftover ligands are left out, and only a few sorts of loss were searched. A form that has given off a by-product is assumed not to return, though on a hydroxylated oxide it might, by taking a neighbouring OH's proton.", "the_inhibitor's_fate": {"Ru(0001)": {"note": "These leave out a possible way of decomposing, which wasn't searched.", "r²SCAN+rVV10": ["stays", "stays", "stays"], "rev-vdW-DF2": ["stays", "stays", "stays"], "optB88-vdW": ["stays", "stays", "stays"]}, "HfO₂": {"note": "These leave out its decomposition, which has no calculated rate.", "r²SCAN+rVV10": ["stays but may not fill its layer", "stays but may not fill its layer", "stays but may not fill its layer"], "rev-vdW-DF2": ["stays but may not fill its layer", "stays but may not fill its layer", "stays but may not fill its layer"], "optB88-vdW": ["stays", "stays", "stays"], "HSE06-D3(BJ)": ["stays but may not fill its layer", "stays but may not fill its layer", "stays but may not fill its layer"], "ωB97M-V": ["stays but may not fill its layer", "stays but may not fill its layer", "stays"]}}, "log10_of_the_precursor's_uptake_on_Ru(0001)_over_that_on_HfO₂": {"without the inhibitor": {"r²SCAN+rVV10": [0.0, 0.0, 0.0], "rev-vdW-DF2": [0.0, 0.0], "optB88-vdW": [0.0, 0.0, 0.0]}}, "at_250_C": {"the inhibitor": "By r²SCAN+rVV10, on Ru(0001) the inhibitor stays, and on HfO₂ it stays but may not fill its layer. On Ru(0001) the layer may decompose far sooner than calculated, by a scission that wasn't searched. On HfO₂ the full layer's free energy is about 0.3 eV a cell above that of 7 of its 8 molecules, with its by-product at 0.1 Pa, so it may not fill. On HfO₂ no rate is given for the layer's loss by heat. The film's own surface is like HfO₂, so in this model further doses of the inhibitor would fare on the film as they do there.", "without the inhibitor": "By r²SCAN+rVV10, on Ru(0001) the precursor is taken up by reacting (Hf(NO₃)₄ → HfN₄O₁₁* + O*, in which further bonds part too), at about 10^4 s⁻¹. On Ru(0001) DFT didn't search for a barrier on the way to that path's start, so the rate may be too high. On HfO₂ the precursor binds by 2.5 eV and stays, and is assumed to be taken up at every collision, which is an upper limit, as any barrier on its way in is left out. Its calculated uptake is within tenfold on the two by all 3 methods. It's over 1 s⁻¹ on both by all 3 methods."}}, "run_times": {"about": "Measured hours of all the calculations that this pair draws on, most of which other records share. A card is a GPU.", "programs": ["dft", "dft", "PET-MAD-S 1.6.0", "dft-python", "simple-dftd3 1.7"], "r²SCAN+rVV10": {"core_hours": 1904.69, "card_hours": 0.11}, "rev-vdW-DF2": {"core_hours": 226.91}, "optB88-vdW": {"core_hours": 239.05}, "HSE06-D3(BJ)": {"core_hours": 130.6, "card_hours": 0.16}, "ωB97M-V": {"core_hours": 416.08, "card_hours": 0.32}, "searches, and other runs": {"core_hours": 984.51, "card_hours": 0.45}}}